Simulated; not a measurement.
{"formula": "IrPtZnAl", "space_group": "P4mm", "property": "plasma frequency and Fermi velocity", "method": {"name": "r²SCAN", "program": "The DFT code and BoltzTraP2 26.3.1", "known_error": "In our tests on 28 metals, its plasma frequencies missed the measured ones by 13% in the median and were mostly too high, most of all in the magnets Fe and FeSn, at 1.7 and 2.6 times the measured."}, "notes": ["BoltzTraP2 interpolated the bands from 792 irreducible k-points. The sums over the Fermi surface are at 300 K, without spin–orbit coupling. The plasma frequency is Drude's, unscreened. All electrons are taken to have one mean free path λ, which isn't calculated. Correlations that make electrons heavier are left out."], "values": {"plasma_frequency_eV": 5.31, "rms_fermi_velocity_1e5_m_per_s": 9.02, "resistivity_times_mean_free_path_1e-16_ohm_m2": 16.8, "lowest_plasma_frequency_eV": 4.6, "highest_plasma_frequency_eV": 5.63, "resistivity_times_mean_free_path_along_best_axis_1e-16_ohm_m2": 14.1, "resistivity_times_mean_free_path_along_worst_axis_1e-16_ohm_m2": 26.9}, "structure": {"cell": {"a": 3.049, "c": 5.933}, "sites": [["Ir", "1a", 0, 0, 0], ["Pt", "1a", 0, 0, 0.489], ["Zn", "1b", 0.5, 0.5, 0.747], ["Al", "1b", 0.5, 0.5, 0.2366]], "relaxed_in": "r²SCAN", "starting_structure": "a calculated one from the Alexandria database"}, "ground_state": {"method": "r²SCAN", "program": "dft", "energy_above_hull_meV_per_atom": 61, "magnetic_order": "none"}, "notes_on_the_results": {"notes": ["The plasma frequency is 5.63 eV in the ab plane and 4.60 along c, with a root mean square of 5.31. On their own k-mesh, these sums have 0.18 states per eV and atom at the Fermi level.", "The resistivity times λ is 14.1 × 10⁻¹⁶ Ω m² in the ab plane and 26.9 along c, with a harmonic mean of 16.8."]}, "run_times": {"this_property": ["r²SCAN single point with band energies, 5 runs (4 atoms, 810 k-points): from 17 s (bands at 135 k-points) to 34 s (bands at 792 k-points) on 4 vCPUs (Intel Xeon), summing to 2.1 min.", "BoltzTraP2, band interpolation and Boltzmann transport, 3 runs (4 atoms, 5 bands): from 12 s (135 irreducible k-points) to 12 s (792 irreducible k-points) on 4 vCPUs (AMD EPYC), summing to 36 s.", "Together these used 11 vCPU-minutes."]}}